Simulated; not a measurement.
{"formula": "Mg4P6N12Te", "space_group": "I-43m", "property": "band gap under pressure", "method": {"name": "r²SCAN, from cells of slightly less and more volume with the shape and atoms relaxed, at 0 K", "program": "dft", "known_error": "In our tests of r²SCAN on nine mostly stiff crystals without moments, the gap's dE/d ln V was on average 1.0 eV from the measured one and its dE/dP 7 meV per GPa, though a soft crystal's error per GPa can be many times that."}, "notes": ["The slopes leave out spin–orbit coupling, which can change them.", "The remaining notes are on the crystal's structure and ground state.", "The gap in r²SCAN is typically 20 to 30% too narrow, by our tests.", "With spin–orbit coupling a gap in r²SCAN is usually too narrow, so it needn't be nearer the real one than the gap without."], "structure": {"cell": {"a": 8.411}, "sites": [["Mg", "8c", 0.1874, 0.1874, 0.1874], ["P", "12d", 0.25, 0.5, 0], ["N", "24g", 0.1451, 0.1451, 0.4256], ["Te", "2a", 0, 0, 0]], "relaxed_in": "r²SCAN", "starting_structure": "a guess, made by putting other elements into another crystal's structure, and relaxing or resizing it with learned potentials"}, "values": {"gap_slope_with_pressure_meV_per_GPa": 55.1, "gap_slope_with_log_volume_eV": -8.46, "least_direct_gap_slope_with_log_volume_eV": -8.46, "hydrostatic_bulk_modulus_GPa": 153}, "ground_state": {"method": "r²SCAN", "program": "dft", "energy_above_hull_meV_per_atom": 0, "band_gap_eV": 5.49, "band_gap_with_spin_orbit_eV": 5.36, "magnetic_order": "none"}, "notes_on_the_results": {"notes": ["With 2% less and more volume (steps of 0.02 in ln V), and the shape and atoms relaxed, the pressure changes by +3.18 and −2.95 GPa, which is a bulk modulus of 153 GPa.", "The r²SCAN gap changes by +168 meV when squeezed and by −170 meV when stretched, so dE/d ln V is −8.46 eV and dE/dP is 55.1 meV per GPa.", "The gap stays direct, so the least direct gap has nearly the same slope."]}, "run_times": {"this_property": ["r²SCAN relaxation in a fixed cell, 3 runs (23 atoms, 5×5×5 k-mesh): from 7 s (1 step) to 15 s (5 steps) on 16 vCPUs (AMD EPYC), summing to 35 s.", "r²SCAN single point with band energies, 3 runs (23 atoms, 32 k-points, bands at 8 k-points): 14 s each on 4 vCPUs (AMD EPYC), summing to 42 s.", "Together these used 12 vCPU-minutes."]}}